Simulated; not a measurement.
{"formula": "LaYO2(CN2)", "space_group": "P3m1", "property": "second-order optical susceptibility", "method": {"name": "r²SCAN perturbation theory to third order, for the electrons at low frequency with the ions held", "program": "The DFT code, with our own scripts for the figures over directions", "known_error": "In our tests on 17 crystals with gaps over 1.5 eV in r²SCAN, a main entry was typically 15% from the one measured with infrared light and at worst 3 times it, in NaNO₂, and small entries were far rougher."}, "notes": ["The response has local fields but no excitons, and keeps r²SCAN's own gap, which is about 4.3 eV on its k-mesh, though a mesh can miss the band edges.", "d is half of χ⁽²⁾, in Voigt's notation with x along a and z along c. Symmetry, and Kleinman's at low frequency, gives the entries that aren't listed, and all change sign in the inverted crystal.", "A powder's d is Kurtz and Perry's root mean square over orientations, which ignores phase matching. The largest d is a size, without its sign.", "The remaining notes are on the crystal's structure and ground state.", "The gap in r²SCAN is typically 20 to 30% too narrow, by our tests."], "structure": {"cell": {"a": 3.858, "c": 8.302}, "sites": [["La", "1a", 0, 0, 0], ["Y", "1b", "1/3", "2/3", 0.3595], ["C", "1c", "2/3", "1/3", 0.6724], ["O", "1a", 0, 0, 0.2935], ["O", "1b", "1/3", "2/3", 0.0881], ["N", "1c", "2/3", "1/3", 0.5246], ["N", "1c", "2/3", "1/3", 0.8205]], "relaxed_in": "r²SCAN", "starting_structure": "a calculated one from the Open Quantum Materials Database"}, "values": {"powder_d_pm_per_V": 1.17, "largest_d_with_pump_and_harmonic_polarised_alike_pm_per_V": 1.56, "light_polarised_for_that_d": "along c", "d_pm_per_V": {"d33": -1.56, "d22": -0.91, "d31": -0.57}, "refractive_indices_for_light_polarised": {"across c": 1.875, "along c": 2.164}, "miller_ratio_pm_per_V": 0.048}, "ground_state": {"method": "r²SCAN", "program": "dft", "energy_above_hull_meV_per_atom": 31, "magnetic_order": "none"}, "notes_on_the_results": {"notes": ["Miller's ratio is the powder's d over the cube of the mean linear susceptibility. The run bounds its own numerical error at 0.01 pm/V in an entry of d."]}, "run_times": {"this_property": ["r²SCAN DFPT Raman tensors and χ⁽²⁾ with their ground state (7 atoms, 32 k-points, 147-point k-mesh for the density and further k-points of its own for the field's response): 20 s on 16 vCPUs (Intel Xeon)."]}}